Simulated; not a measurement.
{"formula": "C15H19NO4S", "space_group": "P2_1", "property": "electric field gradients and quadrupole couplings", "method": {"name": "r²SCAN+rVV10", "program": "dft", "known_error": "In our tests on 74 crystals, 83 quadrupole couplings of various elements lay typically 10% from the measured ones, and within 25% four times in five, though small ones can be far off."}, "notes": ["The gradients are for atoms at rest. Vzz is the tensor's principal value of largest size. A coupling is the size of eQVzz/h, for the isotope's tabulated quadrupole moment Q (Stone, IAEA, INDC(NDS)-0833, 2021). A site's number counts its element's sites in the structure's order.", "Our tests had no ²H, and no ¹⁴N in a molecule. Where water or a CH₃, NH₃ or NH₄ group turns, a measured coupling is an average, and can be far smaller.", "The remaining notes are on the crystal's structure and ground state.", "In a crystal of molecules, the gap in r²SCAN+rVV10 was typically 35 to 45% narrower than by G₀W₀ in our tests."], "caution": "Some of these results are doubtful; see the notes after them.", "values": {"sites": {"C1": {"Vzz_1e21_V_per_m2": 2.2, "asymmetry": 0.89}, "C2": {"Vzz_1e21_V_per_m2": 3.02, "asymmetry": 0.1}, "C3": {"Vzz_1e21_V_per_m2": 2.79, "asymmetry": 0.17}, "C4": {"Vzz_1e21_V_per_m2": 2.83, "asymmetry": 0.86}, "C5": {"Vzz_1e21_V_per_m2": 3.24, "asymmetry": 0.0}, "C6": {"Vzz_1e21_V_per_m2": 2.92, "asymmetry": 0.16}, "C7": {"Vzz_1e21_V_per_m2": 3.02, "asymmetry": 0.11}, "C8": {"Vzz_1e21_V_per_m2": 2.33, "asymmetry": 0.63}, "C9": {"Vzz_1e21_V_per_m2": 2.8, "asymmetry": 0.48}, "C10": {"Vzz_1e21_V_per_m2": 3.77, "asymmetry": 0.79}, "C11": {"Vzz_1e21_V_per_m2": 2.03, "asymmetry": 0.92}, "C12": {"Vzz_1e21_V_per_m2": 0.83, "asymmetry": 0.37}, "C13": {"Vzz_1e21_V_per_m2": 0.86, "asymmetry": 0.31}, "C14": {"Vzz_1e21_V_per_m2": 0.69, "asymmetry": 0.32}, "C15": {"Vzz_1e21_V_per_m2": 5.25, "asymmetry": 0.02}, "H1": {"Vzz_1e21_V_per_m2": 2.81, "asymmetry": 0.06, "isotope": "2H", "quadrupole_coupling_size_MHz": 0.194, "highest_NQR_line_MHz": 0.148}, "H2": {"Vzz_1e21_V_per_m2": 2.79, "asymmetry": 0.07, "isotope": "2H", "quadrupole_coupling_size_MHz": 0.193, "highest_NQR_line_MHz": 0.148}, "H3": {"Vzz_1e21_V_per_m2": 2.58, "asymmetry": 0.03, "isotope": "2H", "quadrupole_coupling_size_MHz": 0.178, "highest_NQR_line_MHz": 0.135}, "H4": {"Vzz_1e21_V_per_m2": 2.8, "asymmetry": 0.06, "isotope": "2H", "quadrupole_coupling_size_MHz": 0.194, "highest_NQR_line_MHz": 0.148}, "H5": {"Vzz_1e21_V_per_m2": 2.77, "asymmetry": 0.01, "isotope": "2H", "quadrupole_coupling_size_MHz": 0.192, "highest_NQR_line_MHz": 0.144}, "H6": {"Vzz_1e21_V_per_m2": 2.88, "asymmetry": 0.06, "isotope": "2H", "quadrupole_coupling_size_MHz": 0.199, "highest_NQR_line_MHz": 0.152}, "H7": {"Vzz_1e21_V_per_m2": 2.72, "asymmetry": 0.02, "isotope": "2H", "quadrupole_coupling_size_MHz": 0.188, "highest_NQR_line_MHz": 0.142}, "H8": {"Vzz_1e21_V_per_m2": 2.87, "asymmetry": 0.05, "isotope": "2H", "quadrupole_coupling_size_MHz": 0.199, "highest_NQR_line_MHz": 0.152}, "H9": {"Vzz_1e21_V_per_m2": 2.35, "asymmetry": 0.13, "isotope": "2H", "quadrupole_coupling_size_MHz": 0.163, "highest_NQR_line_MHz": 0.127}, "H10": {"Vzz_1e21_V_per_m2": 2.76, "asymmetry": 0.03, "isotope": "2H", "quadrupole_coupling_size_MHz": 0.191, "highest_NQR_line_MHz": 0.145}, "H11": {"Vzz_1e21_V_per_m2": 2.71, "asymmetry": 0.03, "isotope": "2H", "quadrupole_coupling_size_MHz": 0.188, "highest_NQR_line_MHz": 0.142}, "H12": {"Vzz_1e21_V_per_m2": 2.56, "asymmetry": 0.04, "isotope": "2H", "quadrupole_coupling_size_MHz": 0.177, "highest_NQR_line_MHz": 0.135}, "H13": {"Vzz_1e21_V_per_m2": 2.77, "asymmetry": 0.04, "isotope": "2H", "quadrupole_coupling_size_MHz": 0.192, "highest_NQR_line_MHz": 0.145}, "H14": {"Vzz_1e21_V_per_m2": 2.8, "asymmetry": 0.04, "isotope": "2H", "quadrupole_coupling_size_MHz": 0.194, "highest_NQR_line_MHz": 0.147}, "H15": {"Vzz_1e21_V_per_m2": 2.82, "asymmetry": 0.02, "isotope": "2H", "quadrupole_coupling_size_MHz": 0.195, "highest_NQR_line_MHz": 0.147}, "H16": {"Vzz_1e21_V_per_m2": 2.8, "asymmetry": 0.03, "isotope": "2H", "quadrupole_coupling_size_MHz": 0.193, "highest_NQR_line_MHz": 0.146}, "H17": {"Vzz_1e21_V_per_m2": 2.77, "asymmetry": 0.03, "isotope": "2H", "quadrupole_coupling_size_MHz": 0.192, "highest_NQR_line_MHz": 0.145}, "H18": {"Vzz_1e21_V_per_m2": 2.83, "asymmetry": 0.03, "isotope": "2H", "quadrupole_coupling_size_MHz": 0.196, "highest_NQR_line_MHz": 0.148}, "H19": {"Vzz_1e21_V_per_m2": 2.83, "asymmetry": 0.03, "isotope": "2H", "quadrupole_coupling_size_MHz": 0.196, "highest_NQR_line_MHz": 0.148}, "O1": {"Vzz_1e21_V_per_m2": 12.4, "asymmetry": 0.16, "isotope": "17O", "quadrupole_coupling_size_MHz": 7.65, "highest_NQR_line_MHz": 2.28}, "O2": {"Vzz_1e21_V_per_m2": -12.8, "asymmetry": 0.74, "isotope": "17O", "quadrupole_coupling_size_MHz": 7.93, "highest_NQR_line_MHz": 2.19}, "O3": {"Vzz_1e21_V_per_m2": -14.4, "asymmetry": 0.06, "isotope": "17O", "quadrupole_coupling_size_MHz": 8.94, "highest_NQR_line_MHz": 2.68}, "O4": {"Vzz_1e21_V_per_m2": 16.3, "asymmetry": 0.44, "isotope": "17O", "quadrupole_coupling_size_MHz": 10.1, "highest_NQR_line_MHz": 2.92}, "N": {"Vzz_1e21_V_per_m2": -10.7, "asymmetry": 0.08, "Vzz_axis": "at 89° to its shortest bond (to C)", "isotope": "14N", "quadrupole_coupling_size_MHz": 5.31, "highest_NQR_line_MHz": 4.08}, "S": {"Vzz_1e21_V_per_m2": -27.5, "asymmetry": 0.56, "isotope": "33S", "quadrupole_coupling_size_MHz": 46.1, "highest_NQR_line_MHz": 24.2}}}, "structure": {"cell": {"a": 10.097, "b": 6.126, "c": 11.821, "beta": 101.23}, "sites": [["C", "2a", 0.0065, 0.017, 0.2281], ["C", "2a", 0.018, 0.3498, 0.8533], ["C", "2a", 0.0593, 0.7168, 0.7946], ["C", "2a", 0.1001, 0.9829, 0.342], ["C", "2a", 0.1066, 0.3832, 0.9575], ["C", "2a", 0.1483, 0.7498, 0.8989], ["C", "2a", 0.1719, 0.5834, 0.9803], ["C", "2a", 0.1933, 0.7395, 0.5142], ["C", "2a", 0.2865, 0.7301, 0.4267], ["C", "2a", 0.2937, 0.5, 0.3785], ["C", "2a", 0.3082, 0.9573, 0.2618], ["C", "2a", 0.3503, 0.2754, 0.7286], ["C", "2a", 0.4379, 0.6581, 0.7618], ["C", "2a", 0.4928, 0.8663, 0.0867], ["C", "2a", 0.4679, 0.4173, 0.7858], ["H", "2a", 0.034, 0.6952, 0.1648], ["H", "2a", 0.0389, 0.8478, 0.7316], ["H", "2a", 0.114, 0.1369, 0.39], ["H", "2a", 0.124, 0.254, 0.0213], ["H", "2a", 0.1944, 0.5887, 0.563], ["H", "2a", 0.1973, 0.907, 0.917], ["H", "2a", 0.2206, 0.8762, 0.5735], ["H", "2a", 0.239, 0.6103, 0.0626], ["H", "2a", 0.2417, 0.3256, 0.2422], ["H", "2a", 0.2609, 0.316, 0.7635], ["H", "2a", 0.3295, 0.3004, 0.6354], ["H", "2a", 0.3896, 0.7735, 0.4682], ["H", "2a", 0.3378, 0.6938, 0.7788], ["H", "2a", 0.3742, 0.1032, 0.7459], ["H", "2a", 0.408, 0.9664, 0.045], ["H", "2a", 0.4391, 0.6952, 0.6716], ["H", "2a", 0.4206, 0.3979, 0.9538], ["H", "2a", 0.4663, 0.6943, 0.0743], ["H", "2a", 0.4887, 0.2626, 0.184], ["O", "2a", 0.2285, 0.478, 0.2711], ["O", "2a", 0.2736, 0.104, 0.1904], ["O", "2a", 0.3541, 0.3545, 0.437], ["O", "2a", 0.4223, 0.8443, 0.2725], ["N", "2a", 0.2334, 0.8896, 0.338], ["S", "2a", 0.0271, 0.7828, 0.4276]], "relaxed_in": "r²SCAN+rVV10", "starting_structure": "a measured one from the Crystallography Open Database"}, "ground_state": {"method": "r²SCAN+rVV10", "program": "dft", "energy_above_hull_meV_per_atom": 153, "magnetic_order": "none"}, "notes_on_the_results": {"notes": ["Among the atoms of N, Vzz lies along 2 different directions.", "By Löwdin's projections, N's p orbital along the axis of Vzz holds 1.63 electrons, and the two across it 1.16 each on average. These counts move charge from anions to cations, so they compare only between sites with like neighbours, and to about 0.03 electron. In our tests such counts followed large changes of a gradient, but not always those of about 10%.", "Where the asymmetry is near 1, Vzz's sign and axis say little.", "The remaining notes are on the crystal's structure and ground state.", "Its volume ends 9% smaller than in the measured structure from which it began. The calculation leaves out thermal and zero-point expansion."]}, "run_times": {"this_property": ["r²SCAN+rVV10 single point with electric field gradients (80 atoms, 60 k-points): 42 s on 16 vCPUs (Intel Xeon).", "r²SCAN+rVV10 single point (80 atoms, 60 k-points): 2.1 min on 16 vCPUs (Intel Xeon).", "Together these used 45 vCPU-minutes."]}}